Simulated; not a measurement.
{"material": "amorphous SiO₂/largely crystalline HfO₂ with an oxide layer of 75% Li and 25% Th", "family": "dipole layers between amorphous silica and largely crystalline hafnia", "design": {"dopant": "Th", "codopant": "Li", "share": 75}, "added_cations_1e14_per_cm2": {"Li": 5.44, "Th": 1.81}, "method": "Learned potentials made this structure. NEP89 quenched the two films, and PET-MAD relaxed them, and then, with every mass set to 25 u, melted the middle of the stack at 5000 K, held it at 3200 K for 4.5 ps, cooled it to 1400 K in 9 ps and then to 100 K, and relaxed it. r²SCAN at 500 eV (PAW, Γ point, dipole correction) then relaxed it for up to 12 steps, towards 0.12 eV/Å. Atoms tagged 0 stayed where the potentials put them, and those tagged 2 moved as one body. The undoped stacks' and crystalline oxides' values were calculated beforehand in the DFT code, with the same PAW files. A threshold shift is the vacuum step of a blank, which is the same stack with a layer of HfO₂, less this stack's.", "check_against_measurements": "This method missed its check: for six elements, differences between mean shifts were 0.32 V off, where 0.25 was allowed and predicting no change gives 0.44. That supports a large change's direction, and not its size. The other quantities are unchecked. No measured shift was compared for Li. No measured shift was compared for Th.", "limits": "There is no silicon channel, gate metal or fixed charge, and the layer was put at the interface by hand. The potentials have no explicit long-range electrostatics. PET-MAD's energies favour large dipoles more than r²SCAN's do, so it probably exaggerates differences between layers. The slab's free faces can set its gap. The melt's height is fixed by an assumed volume for each oxide, which the added thickness mostly repeats.", "note": "This is one small glass. Its step scatters from glass to glass by 0.6 to 1.2 V, depending on the layer, so only the mean of many is a prediction. A state's shares are as the DFT code divides it among the atoms, and another division would give other shares.", "zero_of_the_shifts": "The blank only adds HfO₂ to HfO₂, which should shift nothing, yet its vacuum step lies 0.26 ± 0.05 V from that of the stack with no layer, for an unknown cause. So the zero of these shifts is unsure by about that much, and those from the blank were mostly more negative than the measured ones.", "threshold_shift_of_all_cells_V": {"mean": -0.895, "standard_error": 0.072, "cells": 128, "mean_from_the_stack_with_no_layer": -0.631}, "r2SCAN": {"vacuum_step_hafnia_less_silica_eV": -0.749, "slab_gap_eV": 4.563, "highest_filled_state_shares": {"O": 0.95, "Si": 0.0, "Hf": 0.04, "Li": 0.0, "Th": 0.01}, "lowest_empty_state_shares": {"O": 0.4, "Si": 0.0, "Hf": 0.59, "Li": 0.0, "Th": 0.0}, "threshold_shift_V": -0.025, "largest_force_left_eV_per_angstrom": 0.092, "dopants": {"Li": {"effective_coordination_number": 3.14, "oxygen_bond_angstrom": 1.968, "share_of_its_oxygens_on_Si": 0.83, "share_of_its_oxygens_on_Hf": 0.39}, "Th": {"effective_coordination_number": 4.67, "oxygen_bond_angstrom": 2.27, "share_of_its_oxygens_on_Si": 0.8, "share_of_its_oxygens_on_Hf": 0.3}}, "Si_O_Si_bridges": 40, "oxygens_on_one_Si": 16, "O_O_bonds": 0}, "structure_from_the_learned_potentials": {"cell_angstrom": [10.5, 10.5, 28.0], "elements": "O O O O O O Si O O O O Si O Si O O O O O O Si Si O O O Si O O Si Si O O Si O O O Si Si O O O Si O Si O Si O O O O O Si Si Si O O Si Si O Si O Si O Si O O O Si O O O Si O O O Hf O O O Hf Hf Hf O O O Hf Hf O O O O O O O O O O O Hf O O Hf O Hf O Hf O O Hf Hf O O Hf O O Hf Hf Hf O O O O O Hf Hf Hf O O O O O O Hf O O O Hf Hf O O Hf Hf O O O O O O O Li Th O Li Li Th Li Li Li O", "tags": "100011010110110101000100011010111101001101001011100110001101101100100010121122221211212212122221111112212112212121122112222121111212211211122212111111111111111", "positions_angstrom": [[3.296, 7.097, 11.953], [0.661, 9.747, 8.362], [6.392, 0.08, 6.098], [7.056, 6.276, 7.987], [9.395, 1.663, 12.134], [6.514, 4.729, 9.924], [3.548, 4.322, 8.609], [1.508, 1.17, 12.956], [1.014, 5.761, 5.74], [1.908, 8.941, 10.635], [5.996, 8.251, 13.936], [2.032, 4.522, 6.038], [5.053, 7.421, 10.045], [8.344, 7.926, 11.535], [0.21, 8.219, 6.244], [8.528, 2.195, 9.703], [8.786, 9.761, 7.087], [3.53, 5.306, 9.879], [6.623, 9.384, 8.512], [3.448, 2.837, 9.257], [7.683, 5.137, 8.918], [1.99, 0.021, 14.077], [4.848, 4.446, 7.64], [6.923, 8.059, 6.162], [3.56, 4.6, 5.387], [10.163, 6.452, 9.744], [5.243, 5.394, 11.967], [0.083, 6.417, 8.151], [1.563, 10.181, 9.658], [8.781, 2.547, 8.112], [9.16, 8.348, 12.863], [1.94, 4.867, 13.089], [2.932, 8.705, 11.919], [2.112, 9.043, 13.298], [0.452, 0.403, 5.984], [1.045, 6.334, 15.103], [10.4, 6.648, 6.541], [6.131, 1.59, 6.665], [0.758, 5.869, 10.786], [0.51, 8.975, 18.619], [1.228, 3.154, 5.589], [0.626, 4.873, 12.1], [7.602, 1.926, 7.224], [0.953, 1.858, 6.55], [8.899, 5.469, 9.907], [5.069, 4.354, 6.033], [0.663, 3.342, 11.522], [9.439, 7.831, 10.277], [7.61, 3.72, 11.958], [2.431, 1.623, 7.16], [10.278, 2.245, 7.605], [0.507, 1.749, 11.804], [8.085, 2.256, 11.323], [3.51, 1.493, 8.352], [5.62, 2.829, 5.713], [5.017, 1.381, 7.818], [5.87, 7.536, 15.42], [6.803, 5.074, 11.516], [8.871, 6.285, 6.054], [4.304, 6.332, 10.883], [0.82, 0.89, 10.443], [7.275, 6.494, 6.396], [7.594, 6.466, 11.839], [1.81, 4.88, 14.717], [2.263, 4.556, 7.65], [8.531, 4.134, 7.98], [6.872, 1.226, 11.48], [10.399, 9.663, 6.917], [6.222, 5.468, 5.641], [3.064, 0.186, 9.161], [4.223, 9.658, 11.779], [7.186, 9.444, 6.977], [5.656, 1.048, 16.969], [4.006, 10.061, 22.601], [4.056, 9.09, 18.494], [9.244, 7.925, 18.458], [9.242, 2.415, 20.6], [7.502, 7.621, 22.556], [7.508, 10.064, 22.604], [5.753, 3.662, 22.184], [5.716, 2.553, 18.375], [7.505, 1.004, 21.079], [0.425, 1.194, 18.922], [7.505, 1.263, 18.774], [4.004, 2.368, 22.551], [0.476, 10.355, 17.083], [4.008, 6.249, 21.078], [9.255, 10.385, 20.79], [0.434, 6.482, 18.945], [4.003, 4.812, 22.609], [9.262, 9.122, 16.674], [2.248, 2.408, 20.598], [0.508, 4.808, 22.613], [9.25, 7.662, 20.598], [5.757, 10.386, 20.786], [9.1, 3.965, 16.886], [0.88, 3.879, 15.586], [2.261, 8.979, 16.772], [2.244, 2.435, 18.553], [7.485, 9.069, 18.504], [7.27, 6.554, 15.264], [5.758, 8.914, 22.176], [5.751, 2.412, 20.596], [4.173, 5.33, 16.938], [7.503, 4.813, 22.613], [9.185, 2.551, 18.465], [7.602, 6.508, 18.959], [0.498, 2.366, 22.554], [9.252, 3.663, 22.188], [5.747, 7.989, 18.542], [5.757, 5.133, 20.794], [3.753, 3.71, 18.171], [7.505, 6.252, 21.084], [4.068, 6.548, 18.938], [7.244, 9.046, 11.253], [2.259, 8.91, 22.176], [0.509, 6.246, 21.081], [7.548, 10.477, 16.841], [0.609, 3.695, 18.498], [2.264, 7.658, 20.592], [7.498, 2.37, 22.556], [4.012, 7.619, 22.549], [9.256, 5.136, 20.801], [2.292, 7.769, 18.464], [4.005, 1.0, 21.076], [0.408, 5.211, 17.227], [7.457, 3.758, 18.805], [9.31, 6.479, 16.948], [5.856, 6.544, 17.153], [0.514, 7.617, 22.548], [5.841, 8.909, 16.457], [2.257, 5.13, 20.791], [9.256, 8.915, 22.181], [4.007, 1.267, 18.94], [7.331, 0.199, 14.872], [0.506, 10.057, 22.607], [7.496, 5.191, 17.369], [3.877, 10.448, 16.918], [5.873, 4.025, 16.861], [2.253, 10.382, 20.787], [0.504, 0.998, 21.081], [2.254, 3.662, 22.184], [2.225, 1.127, 17.04], [5.758, 7.661, 20.592], [4.355, 6.899, 15.322], [9.913, 5.36, 13.054], [3.333, 4.643, 15.197], [9.308, 1.239, 16.862], [2.274, 6.104, 17.261], [2.539, 7.744, 15.27], [6.128, 10.212, 13.105], [3.472, 0.178, 14.803], [4.174, 5.789, 13.69], [7.361, 10.386, 9.943], [9.368, 7.021, 14.523], [4.851, 9.271, 9.863], [6.552, 7.742, 9.212], [9.889, 2.662, 15.537], [0.739, 10.429, 15.077]]}, "structure_after_r2SCAN": {"cell_angstrom": [10.5, 10.5, 28.0], "elements": "O O O O O O Si O O O O Si O Si O O O O O O Si Si O O O Si O O Si Si O O Si O O O Si Si O O O Si O Si O Si O O O O O Si Si Si O O Si Si O Si O Si O Si O O O Si O O O Si O O O Hf O O O Hf Hf Hf O O O Hf Hf O O O O O O O O O O O Hf O O Hf O Hf O Hf O O Hf Hf O O Hf O O Hf Hf Hf O O O O O Hf Hf Hf O O O O O O Hf O O O Hf Hf O O Hf Hf O O O O O O O Li Th O Li Li Th Li Li Li O", "tags": "100011010110110101000100011010111101001101001011100110001101101100100010121122221211212212122221111112212112212121122112222121111212211211122212111111111111111", "positions_angstrom": [[3.315, 7.045, 11.9], [0.661, 9.747, 8.362], [6.392, 0.08, 6.098], [7.056, 6.276, 7.987], [9.466, 1.718, 12.138], [6.531, 4.714, 9.93], [3.548, 4.322, 8.609], [1.615, 1.176, 12.832], [1.014, 5.761, 5.74], [1.915, 8.839, 10.528], [5.994, 8.124, 13.731], [2.032, 4.522, 6.038], [5.114, 7.379, 10.007], [8.371, 7.928, 11.508], [0.21, 8.219, 6.244], [8.549, 2.196, 9.704], [8.786, 9.761, 7.087], [3.546, 5.297, 9.872], [6.623, 9.384, 8.512], [3.448, 2.837, 9.257], [7.683, 5.137, 8.918], [2.026, -0.022, 13.925], [4.848, 4.446, 7.64], [6.923, 8.059, 6.162], [3.56, 4.6, 5.387], [10.164, 6.448, 9.72], [5.276, 5.375, 11.95], [0.083, 6.417, 8.151], [1.578, 10.134, 9.63], [8.781, 2.547, 8.112], [9.238, 8.302, 12.804], [2.013, 4.741, 12.896], [2.931, 8.634, 11.811], [2.1, 8.988, 13.17], [0.452, 0.403, 5.984], [1.025, 6.091, 14.919], [10.4, 6.648, 6.541], [6.131, 1.59, 6.665], [0.813, 5.863, 10.69], [0.515, 8.723, 18.374], [1.228, 3.154, 5.589], [0.701, 4.77, 11.912], [7.602, 1.926, 7.224], [0.953, 1.858, 6.55], [8.907, 5.457, 9.905], [5.069, 4.354, 6.033], [0.759, 3.274, 11.267], [9.427, 7.823, 10.222], [7.614, 3.692, 11.963], [2.431, 1.623, 7.16], [10.278, 2.245, 7.605], [0.558, 1.725, 11.716], [8.126, 2.24, 11.328], [3.51, 1.493, 8.352], [5.62, 2.829, 5.713], [5.017, 1.381, 7.818], [5.852, 7.339, 15.165], [6.837, 5.058, 11.519], [8.871, 6.285, 6.054], [4.354, 6.308, 10.853], [0.78, 0.794, 10.405], [7.275, 6.494, 6.396], [7.652, 6.442, 11.858], [1.818, 4.66, 14.517], [2.263, 4.556, 7.65], [8.531, 4.134, 7.98], [6.936, 1.186, 11.468], [10.399, 9.663, 6.917], [6.222, 5.468, 5.641], [3.064, 0.186, 9.161], [4.201, 9.603, 11.64], [7.186, 9.444, 6.977], [5.656, 0.823, 16.74], [3.999, 9.803, 22.336], [4.049, 8.835, 18.255], [9.24, 7.684, 18.207], [9.236, 2.157, 20.334], [7.495, 7.363, 22.29], [7.501, 9.806, 22.338], [5.746, 3.404, 21.918], [5.708, 2.322, 18.124], [7.498, 0.746, 20.813], [0.423, 0.953, 18.669], [7.504, 1.021, 18.527], [3.997, 2.11, 22.285], [0.472, 10.151, 16.868], [4.002, 5.991, 20.812], [9.248, 10.127, 20.524], [0.395, 6.227, 18.68], [3.996, 4.554, 22.344], [9.269, 8.899, 16.436], [2.242, 2.15, 20.333], [0.502, 4.55, 22.348], [9.243, 7.404, 20.333], [5.75, 10.128, 20.521], [9.096, 3.74, 16.622], [0.888, 3.625, 15.333], [2.252, 8.769, 16.512], [2.238, 2.232, 18.305], [7.492, 8.822, 18.291], [7.205, 6.302, 14.989], [5.751, 8.656, 21.91], [5.744, 2.154, 20.33], [4.174, 5.106, 16.726], [7.496, 4.555, 22.348], [9.187, 2.328, 18.208], [7.596, 6.254, 18.699], [0.492, 2.108, 22.289], [9.245, 3.405, 21.923], [5.755, 7.741, 18.289], [5.75, 4.875, 20.528], [3.773, 3.473, 17.957], [7.498, 5.994, 20.818], [4.077, 6.299, 18.676], [7.247, 9.004, 11.194], [2.252, 8.653, 21.911], [0.502, 5.988, 20.816], [7.56, 10.255, 16.642], [0.598, 3.457, 18.226], [2.258, 7.4, 20.326], [7.491, 2.112, 22.291], [4.005, 7.361, 22.284], [9.25, 4.878, 20.536], [2.288, 7.541, 18.199], [3.998, 0.742, 20.811], [0.386, 4.99, 16.967], [7.453, 3.516, 18.544], [9.278, 6.253, 16.677], [5.853, 6.303, 16.905], [0.507, 7.359, 22.283], [5.868, 8.674, 16.244], [2.25, 4.872, 20.526], [9.249, 8.657, 21.916], [3.999, 1.012, 18.676], [7.349, 0.05, 14.704], [0.5, 9.8, 22.342], [7.478, 4.944, 17.108], [3.879, 10.248, 16.743], [5.859, 3.783, 16.611], [2.246, 10.124, 20.522], [0.497, 0.74, 20.815], [2.248, 3.404, 21.918], [2.228, 0.911, 16.829], [5.751, 7.403, 20.326], [4.332, 6.712, 15.095], [9.956, 5.149, 12.858], [3.338, 4.411, 15.0], [9.306, 1.02, 16.635], [2.265, 5.854, 17.052], [2.53, 7.579, 14.986], [6.042, 10.146, 13.018], [3.527, 0.08, 14.612], [4.12, 5.566, 13.54], [7.363, 10.402, 9.951], [9.317, 6.768, 14.315], [4.866, 9.222, 9.747], [6.669, 7.775, 9.29], [9.904, 2.391, 15.27], [0.753, 10.417, 14.889]]}, "run_times": ["melt and quench of 2 cells with the learned potential PET-MAD, 64 runs (159 atoms): 2,558 to 6,768 s each on 4 vCPUs (AMD EPYC, Intel Xeon).", "r²SCAN relaxation, 128 runs (159 atoms): 116 to 1,027 s each on 16 vCPUs (AMD EPYC, Intel Xeon).", "HSE06 single point, 4 runs (159 atoms): 545 to 753 s each on 16 vCPUs (Intel Xeon)."]}